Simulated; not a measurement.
{"formula": "TiCoRuSn", "space_group": "F-43m", "property": "Mössbauer parameters", "of": {"nucleus": "119Sn"}, "method": {"name": "r²SCAN", "program": "dft", "known_error": "In our tests its isomer shifts missed 27 measured ones by 0.12 mm/s on average, and its splittings were typically a quarter off, and too large for tin(II)."}, "notes": ["The parameters are for atoms at rest. Velocities are for the γ ray of 23.87 keV. The splitting has the sign of eQVzz, for the excited level's tabulated quadrupole moment Q of −132 mb (Stone, IAEA, INDC(NDS)-0833, 2021).", "The hyperfine field rests on the calculated magnetic order, leaves out its orbital and dipolar parts, and isn't given as a value. At Sb in Pd₂MnSb it was 15% too large (Phys. Rev. C 13, OSTI 7362589).", "The isomer shift is against CaSnO₃ or SnO₂, from the density at the nucleus by a straight line that is fitted to the measured shifts of 27 sites. How well it ranks similar crystals hasn't been tested.", "Spin–orbit coupling is left out, which can move the gradients at and beside Sn. In our tests it moved some heavy elements' by next to nothing, and Bi's in Bi₂Se₃ by over half.", "The gradients are those of the magnetic state, whose order, uneven filling of the orbitals or slight distortion can give a site a gradient or an asymmetry that the structure's symmetry forbids.", "The remaining notes are on the crystal's structure and ground state.", "r²SCAN puts the magnetic metals Cr, Fe and Co too low in energy beside many of their compounds, so one that has been made can seem unstable, most of all where that element is among its competing phases.", "r²SCAN can give a metal moments that are too large, or that the real one lacks, and can choose the wrong order."], "structure": {"cell": {"a": 6.187}, "sites": [["Ti", "4a", 0, 0, 0], ["Co", "4c", 0.25, 0.25, 0.25], ["Ru", "4d", 0.75, 0.75, 0.75], ["Sn", "4b", 0.5, 0.5, 0.5]], "relaxed_in": "r²SCAN", "starting_structure": "a calculated one from the Open Quantum Materials Database"}, "values": {"sites": {"Sn": {"isomer_shift_mm_per_s": 1.18, "quadrupole_splitting_mm_per_s": -0.01, "Vzz_1e21_V_per_m2": 0.08, "asymmetry": 0, "Vzz_axis": "along ⟨100⟩", "contact_hyperfine_field_T": null}}}, "ground_state": {"method": "r²SCAN", "program": "dft", "energy_above_hull_meV_per_atom": 67, "magnetic_order": "antiferromagnetic"}, "notes_on_the_results": {"notes": ["At Sn the calculation gives a contact hyperfine field of zero.", "By Löwdin's projections, Sn's valence shell holds 1.30 s and 3.15 p electrons, of which the p orbital along the axis of Vzz holds 1.05 electrons, and the two across it 1.05 each on average. These counts move charge from anions to cations, so they compare only between sites with like neighbours, and to about 0.03 electron. In our tests an imbalance of under 0.2 electron followed the gradient poorly. In a few test crystals an s electron was worth about +3.6 mm/s of shift, and a p electron −0.4.", "The structure's symmetry would allow no gradient at Sn, but the magnetic order, or a distortion too slight to be shown, breaks that symmetry."]}, "run_times": {"this_property": ["r²SCAN single point with electric field gradients, 2 runs (8 atoms, spin-polarised): 40 s (1,694 k-points) and 60 s (3,380 k-points) on 16 vCPUs (AMD EPYC).", "r²SCAN single point (8 atoms, 720 k-points, spin-polarised): 61 s on 4 vCPUs (AMD EPYC).", "Together these used 31 vCPU-minutes."]}}